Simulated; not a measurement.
{"formula": "OsSe2Cl12", "space_group": "Fdd2", "property": "effective masses", "method": {"name": "r²SCAN+rVV10 without spin–orbit coupling or phonons, as the bare bands' conductivity masses, averaged over each edge's carriers at 300 K", "program": "The DFT code and BoltzTraP2 26.3.1"}, "notes": ["A carrier's mass is the harmonic mean over directions.", "The distance to the next band is the least at one k-point, among the states within 0.1 eV of the edge.", "Spin–orbit coupling on its heavy atoms can change the masses markedly.", "The moments are held in their order, which a real crystal may have lost at 300 K. Another order, even of nearly the same energy, can halve or double a heavy mass.", "Values are capped at 50 mₑ. A heavier mass is only rough, and the interpolation's noise can make it far too light.", "Coordinates of k are in the reciprocal axes of the conventional cell.", "The remaining notes are on the crystal's structure and ground state.", "Only estimates put some other structures of this formula higher, so one may still be lower. They rest on stored DFT results in the DFT code's r²SCAN+D3, shifted by a fit to the scale of the DFT code's r²SCAN+rVV10. Only the shift depends on structures that a learned potential relaxed.", "Without a U, the gap in r²SCAN+rVV10 of a compound with moments on an open d shell can be several times too narrow.", "The magnetic orders were compared without spin–orbit coupling, which is strong on Os, and can change which is lowest.", "r²SCAN+rVV10 can choose the wrong magnetic order, or give one to a crystal that really has none."], "caution": "Some of these results are doubtful; see the notes after them.", "structure": {"cell": {"a": 11.459, "b": 12.458, "c": 21.065}, "sites": [["Os", "8a", 0, 0, 0], ["Se", "16b", 0.0085, 0.2212, 0.5829], ["Cl", "16b", 0.1165, 0.165, 0.5038], ["Cl", "16b", 0.1177, 0.4257, 0.5791], ["Cl", "16b", 0.1174, 0.1542, 0.0001], ["Cl", "16b", 0.1177, 0.42, 0.4238], ["Cl", "16b", 0.1231, 0.1606, 0.6591], ["Cl", "16b", 0.1214, 0.4063, 0.0792]], "relaxed_in": "r²SCAN+rVV10", "starting_structure": "a calculated one from the Materials Project"}, "values": {"electron_mass_mₑ": 12, "electron_masses_by_direction_mₑ": {"along b": 7.8, "along a": 9.2, "along c": "over 50"}, "electron_density_of_states_mass_mₑ": 10, "effective_density_of_conduction_states_at_300_K_per_cm3": 8.4e+20, "conduction_bottom_at": "zone-boundary point k = (0.5, 0.5, 0.5)", "distance_to_the_next_conduction_band_of_its_spin_eV": 0.09, "hole_mass_mₑ": 7.6, "hole_masses_by_direction_mₑ": {"along b": 4.4, "along a": 6.2, "along c": "over 50"}, "hole_density_of_states_mass_mₑ": 6.6, "effective_density_of_valence_states_at_300_K_per_cm3": 4.3e+20, "valence_top_at": "zone-boundary point k = (0, 1, 0)", "distance_to_the_next_valence_band_of_its_spin_eV": 0.35}, "ground_state": {"method": "r²SCAN+rVV10", "program": "dft", "energy_above_hull_meV_per_atom": 0, "magnetic_order": "antiferromagnetic"}, "notes_on_the_results": {"notes": ["Electrons, whose edge lies at the zone-boundary point k = (0.5, 0.5, 0.5): 7.77 mₑ along b, 9.23 along a and 170 along c, with a harmonic mean of 12.3. Their density-of-states mass, with all bands and valleys, is 10.4 mₑ. At the edge's own wavevector, the next band of its spin lies 0.21 eV higher. Among the states within 0.1 eV of the edge, that vertical distance falls to about 0.09 eV.", "Holes, whose edge lies at the zone-boundary point k = (0, 1, 0): 4.36 mₑ along b, 6.21 along a and 150 along c, with a harmonic mean of 7.56. Their density-of-states mass, with all bands and valleys, is 6.63 mₑ. At the edge's own wavevector, the next band of its spin lies 0.44 eV lower. Among the states within 0.1 eV of the edge, that vertical distance falls to about 0.35 eV.", "The gap of these bands, 0.42 eV, is well under HSE06's, 1.43, so their edges may be other states than the real ones, or have other shapes."], "on_the_method": {"known_error": "We have no test on magnets or on crystals of molecules or on bands as narrow as its electrons' and holes', whose masses depend strongly on the functional, and whose real carriers often hop as small polarons."}}, "run_times": {"this_property": ["r²SCAN+rVV10 single point with band energies, 5 runs (30 atoms, 63 k-points, spin-polarised): from 56 s (bands at 1 k-point) to 11 min (bands at 320 k-points) on 16 vCPUs, summing to 22 min.", "BoltzTraP2, band interpolation and Boltzmann transport (30 atoms, 8 bands, 178 irreducible k-points): 3 s on 4 vCPUs (AMD EPYC).", "Together these used 5.9 vCPU-hours."]}}